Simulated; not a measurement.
{"formula": "BiZnO2I", "space_group": "P2_1/m", "property": "effective masses", "method": {"name": "r²SCAN+rVV10 without spin–orbit coupling or phonons, as the bare bands' conductivity masses, averaged over each edge's carriers at 300 K", "program": "The DFT code and BoltzTraP2 26.3.1", "known_error": "Without spin–orbit coupling, masses in compounds of Tl, Pb, Bi, Po or At can be far off, and in our tests on two lead chalcogenides were about four times the measured ones or more."}, "notes": ["The layers lie in the bc plane.", "By the lengths of its bonds it only just counts as layered, so the mass within its layers needn't be that of separate sheets.", "A carrier's mass is the harmonic mean over directions.", "The distance to the next band is the least at one k-point, among the states within 0.1 eV of the edge.", "Spin–orbit coupling on its heavy atoms can change the masses markedly.", "Values are capped at 50 mₑ. A heavier mass is only rough, and the interpolation's noise can make it far too light.", "Coordinates of k are in the reciprocal axes of the conventional cell.", "The remaining notes are on the crystal's structure and ground state.", "Without spin–orbit coupling, a wide gap in r²SCAN+rVV10 of an oxide of Bi is typically within about 10% of the measured edge of absorption.", "With spin–orbit coupling a gap in r²SCAN+rVV10 is usually too narrow, so it needn't be nearer the real one than the gap without."], "caution": "Some of these results are doubtful; see the notes after them.", "structure": {"cell": {"a": 7.071, "b": 4.167, "c": 7.151, "beta": 93.63}, "sites": [["Bi", "2e", 0.1778, 0.25, 0.1274], ["Zn", "2e", 0.079, 0.25, 0.6336], ["O", "2e", 0.0066, 0.25, 0.3638], ["O", "2e", 0.9553, 0.25, 0.8869], ["I", "2e", 0.4429, 0.25, 0.731]], "relaxed_in": "r²SCAN+rVV10", "starting_structure": "a calculated one from the Alexandria database"}, "values": {"electron_mass_mₑ": 0.78, "electron_masses_by_direction_mₑ": {"at 4° from a": 0.54, "at 4° from the normal to the ab plane": 0.9, "along b": 1.1}, "electron_mass_within_layers_mₑ": 1.0, "electron_density_of_states_mass_mₑ": 1.5, "effective_density_of_conduction_states_at_300_K_per_cm3": 4.6e+19, "conduction_bottom_at": "zone-boundary point k = (0.5, 0, 0)", "distance_to_the_next_conduction_band_eV": 0.3, "hole_mass_mₑ": 1.2, "hole_masses_by_direction_mₑ": {"along b": 0.53, "along c": 1.9, "normal to the bc plane": "over 50"}, "hole_mass_within_layers_mₑ": 0.84, "hole_density_of_states_mass_mₑ": 2.7, "effective_density_of_valence_states_at_300_K_per_cm3": 1.1e+20, "valence_top_at": "Γ", "distance_to_the_next_valence_band_eV": 0.05}, "ground_state": {"method": "r²SCAN+rVV10", "program": "dft", "energy_above_hull_meV_per_atom": 79, "magnetic_order": "none"}, "notes_on_the_results": {"notes": ["Holes, whose edge lies at Γ: 0.53 mₑ along b, 1.94 along c and 100 normal to the bc plane, with a harmonic mean of 1.25. Within the layers the mass runs from 0.53 mₑ along b to 1.94 along c, with a harmonic mean of 0.84. Their density-of-states mass, with all bands and valleys, is 2.70 mₑ. At the edge's own wavevector, the next band lies 0.20 eV lower. Among the states within 0.1 eV of the edge, that vertical distance falls to about 0.05 eV.", "HSE06 puts the conduction bottom at zone-boundary point k = (0, 0, 0.5), so the electrons' masses may differ from these.", "With spin–orbit coupling the valence top is at a point near k = (0.25, 0, 0), so the holes' masses may differ from these."]}, "run_times": {"this_property": ["r²SCAN+rVV10 single point with band energies, 5 runs (10 atoms, 48 k-points): from 8 s to 14 s (both of those: bands at 320 k-points) on 16 vCPUs, summing to 54 s.", "BoltzTraP2, band interpolation and Boltzmann transport (10 atoms, 5 bands, 586 irreducible k-points): 6 s on 4 vCPUs (AMD EPYC).", "Together these used 15 vCPU-minutes."]}}